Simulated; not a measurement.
{"formula": "Zn2V4O9", "space_group": "P-1", "property": "Bader charges", "method": {"name": "r²SCAN+U (U = 1 eV on V), with Bader's analysis of the density", "program": "our DFT code", "known_error": "In our tests on over 100 crystals, our DFT code's and VASP's mean charges of an element differed by 0.01 e in the median, and by about 0.3 e at most, in perchlorates, where our DFT code's match a calculation with all the electrons."}, "notes": ["Sites are numbered by element in the order of the structure's list, and are given only where an element's atoms differ by 0.05 e or more.", "A Bader charge is not an oxidation state: in a salt it's usually smaller, and in an alloy it also counts how the atoms share the space.", "Our own script averages the atoms' charges, and gives any maximum of the density on a bond between two like atoms of a non-metal or metalloid to those atoms.", "The remaining notes are on the crystal's structure and ground state.", "In our tests on oxides, the gap in r²SCAN with a U missed measured ones by 0.5 eV on average, and was about as often too wide as too narrow.", "r²SCAN+U can choose the wrong magnetic order, or give one to a crystal that really has none."], "values": {"mean_charges_e": {"Zn": 1.39, "V": 2.07, "O": -1.23}, "charges_of_unlike_sites_e": {"V1": 1.99, "V2": 2.07, "V3": 2.15, "V4": 2.07, "O1": -1.2, "O2": -1.26, "O3": -1.25, "O4": -1.24, "O5": -1.23, "O6": -1.26, "O7": -1.14, "O8": -1.23, "O9": -1.25}, "mean_basin_volumes_Å3": {"Zn": 8.7, "V": 7.4, "O": 11.5}}, "structure": {"cell": {"a": 5.008, "b": 5.031, "c": 13.811, "alpha": 89, "beta": 89.41, "gamma": 60.24}, "sites": [["Zn", "2i", 0.0138, 0.0059, 0.3571], ["Zn", "2i", 0.0156, 0.9916, 0.143], ["V", "2i", 0.3276, 0.3235, 0.685], ["V", "2i", 0.3319, 0.32, 0.9821], ["V", "2i", 0.3489, 0.3334, 0.1879], ["V", "2i", 0.3452, 0.3211, 0.4819], ["O", "2i", 0.0068, 0.6679, 0.2477], ["O", "2i", 0.0305, 0.6179, 0.5801], ["O", "2i", 0.0349, 0.3455, 0.0813], ["O", "2i", 0.3124, 0.01, 0.2498], ["O", "2i", 0.345, 0.0109, 0.5841], ["O", "2i", 0.3481, 0.6199, 0.0789], ["O", "2i", 0.3477, 0.6627, 0.7526], ["O", "2i", 0.3682, 0.9845, 0.9153], ["O", "2i", 0.3829, 0.6559, 0.4194]], "relaxed_in": "r²SCAN+U (U = 1 eV on V)", "starting_structure": "a calculated one from the Alexandria database"}, "ground_state": {"method": "r²SCAN+U", "program": "our DFT code", "energy_above_hull_meV_per_atom": 58, "magnetic_order": "ferromagnetic"}, "run_times": {"this_property": ["Our DFT code, r²SCAN+U single point with Bader charges (30 atoms, 160 k-points, spin-polarised): 1.8 min on 16 vCPUs (AMD EPYC)."]}}